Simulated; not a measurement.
{"formula": "BaIn2F8", "space_group": "C2/m", "property": "Seebeck coefficient against doping and temperature", "of": {"carriers": "electrons"}, "method": {"name": "Boltzmann equation at a constant relaxation time, on HSE06's bands with spin–orbit coupling, as our own script fitted them to its levels and r²SCAN's", "program": "The DFT code and BoltzTraP2 26.3.1", "known_error": "In our only tests with gaps over 1 eV in r²SCAN, on three oxides and TiCoSb, whose gaps reach 2.2 eV, it fell short of all 14 measured coefficients, typically by a third."}, "notes": ["BoltzTraP2 interpolated the bands from 172 k-points that symmetry leaves distinct, and misses further points near the edges by about 1 meV.", "Each mass is that of one parabolic band with as many electrons and the same conductivity or Seebeck coefficient.", "The values without an axis are for grains of all orientations side by side. In so low a symmetry the axes are the conductivity's principal ones, which are found anew at each doping and temperature.", "While one sign of carrier conducts, the coefficient depends on how the relaxation time changes with energy, and not on its length. The second set of values has scattering in proportion to the density of states, which in doped crystals missed measurements by more, nearly always falling short, and sometimes had the wrong sign.", "The highest power factor is sought among the dopings of 10¹⁷ to 10²¹ per cm³ that give the coefficient the carriers' own sign, and leave the Fermi level within 0.5 eV of the gap.", "Doping only moves the Fermi level in the static crystal's bands, which is crude at 10²¹ per cm³. Phonon drag and polarons are left out, and whether the crystal can be so doped or so heated isn't calculated.", "The remaining notes are on the crystal's structure and ground state.", "The gap of a halide in r²SCAN is typically 25 to 35% too narrow, by our tests."], "caution": "Some of these results are doubtful; see the notes after them.", "values": {"net_doping_per_cm3": [1e+18, 1e+19, 1e+20, 1e+21], "seebeck_coefficient_microvolt_per_K": {"300 K": [-399, -208, -66, null], "600 K": [-489, -294, -121, null], "900 K": [-543, -346, -163, null]}, "seebeck_coefficient_with_scattering_by_density_of_states_microvolt_per_K": {"300 K": [-350, -166, -43, null], "600 K": [-440, -247, -85, null], "900 K": [-492, -297, -120, null]}, "seebeck_coefficient_by_axis_microvolt_per_K": {"best conducting": {"300 K": [-399, -209, -66, null], "600 K": [-489, -294, -121, null], "900 K": [-543, -346, -163, null]}, "second": {"300 K": [-399, -209, -66, null], "600 K": [-489, -294, -121, null], "900 K": [-543, -346, -163, null]}, "third": {"300 K": [-398, -208, -66, null], "600 K": [-489, -293, -120, null], "900 K": [-542, -345, -162, null]}}, "conductivity_over_relaxation_time_1e18_per_ohm_m_s": {"300 K": [0.058, 0.58, 5.5, null], "600 K": [0.056, 0.56, 5.4, null], "900 K": [0.055, 0.55, 5.3, null]}, "conductivity_over_relaxation_time_by_axis_1e18_per_ohm_m_s": {"best conducting": {"300 K": [0.065, 0.65, 6.2, null], "600 K": [0.063, 0.63, 6.1, null], "900 K": [0.062, 0.62, 6.0, null]}, "second": {"300 K": [0.055, 0.54, 5.2, null], "600 K": [0.053, 0.53, 5.1, null], "900 K": [0.052, 0.52, 5.0, null]}, "third": {"300 K": [0.054, 0.54, 5.2, null], "600 K": [0.053, 0.52, 5.1, null], "900 K": [0.051, 0.51, 4.9, null]}}, "fermi_level_above_the_conduction_band_bottom_eV": {"300 K": [-0.05, 0.02, 0.16, null], "600 K": [-0.16, -0.04, 0.14, null], "900 K": [-0.29, -0.11, 0.12, null]}, "conductivity_mass_in_electron_masses": {"300 K": [0.49, 0.49, 0.51, null], "600 K": [0.5, 0.5, 0.52, null], "900 K": [0.51, 0.51, 0.53, null]}, "seebeck_mass_in_electron_masses": {"300 K": [0.48, 0.48, 0.49, null], "600 K": [0.48, 0.48, 0.49, null], "900 K": [0.49, 0.49, 0.49, null]}, "highest_power_factor_over_relaxation_time_1e10_W_per_m_K2_s": {"300 K": 2.9, "600 K": 8.0, "900 K": 14}, "doping_at_that_power_factor_per_cm3": {"300 K": 3e+19, "600 K": 8e+19, "900 K": 2e+20}, "seebeck_coefficient_at_that_power_factor_microvolt_per_K": {"300 K": -129, "600 K": -136, "900 K": -134}, "gap_of_these_bands_eV": 6.13}, "structure": {"cell": {"a": 6.734, "b": 10.263, "c": 4.159, "beta": 98.75}, "sites": [["Ba", "2a", 0, 0, 0], ["In", "4h", 0, 0.3256, 0.5], ["F", "4g", 0, 0.2648, 0], ["F", "4i", 0.3978, 0, 0.2272], ["F", "8j", 0.1882, 0.1415, 0.5608]], "relaxed_in": "r²SCAN", "starting_structure": "a calculated one, made by putting other elements into a structure from the Materials Project or the Crystallography Open Database and relaxing it with the learned potential PET-OMat"}, "ground_state": {"method": "r²SCAN", "program": "dft", "energy_above_hull_meV_per_atom": 0, "magnetic_order": "none"}, "notes_on_the_results": {"notes": ["The bands are r²SCAN's, corrected by a fit to HSE06's own levels at 58 k-points. Near the edges the fit misses a point that is left out of it by about 3 meV, on average.", "The bands have a gap of 6.13 eV, against a gap of 4.74 eV in r²SCAN with spin–orbit coupling.", "Within 0.3 eV of their bottom, the conduction bands have minima at Γ (one valley).", "A null Seebeck coefficient at one doping is where the Fermi level would lie over 0.5 eV beyond the gap, which wasn't calculated."]}, "run_times": {"this_property": ["r²SCAN+SOC single point with band energies, 4 runs (11 atoms, 72 k-points): from 5 s (bands at 11 k-points) to 22 s (bands at 74 k-points) on 16 vCPUs, summing to 55 s.", "Gaussian-process model of a hybrid's correction to the bands, 3 runs: 1 to 2 s each on 4 vCPUs, summing to 5 s.", "HSE06+SOC single point with band energies, 2 runs (11 atoms, 24 k-points, light settings): 36 s (bands at 20 k-points) and 49 s (bands at 27 k-points) on 16 vCPUs (AMD EPYC).", "BoltzTraP2, band interpolation and Boltzmann transport (11 atoms, 12 bands, 172 irreducible k-points): 8 s on 4 vCPUs (AMD EPYC).", "BoltzTraP2, band interpolation and search for valleys (11 atoms, 12 bands, 172 irreducible k-points): 3 s on 4 vCPUs (AMD EPYC).", "Together these used 38 vCPU-minutes."]}}